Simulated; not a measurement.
{"formula": "Ni3PdTe8", "space_group": "C2/m", "property": "orbital make-up of the electronic states", "method": {"name": "r²SCAN+rVV10, with Löwdin's projections of the states", "program": "our DFT code", "known_error": "In our tests on 61 crystals, our DFT code and VASP agreed within 0.05 eV on a centre and 1 point on a share nine times in ten, but another choice of orbitals often changes a share by 10 to 60% of itself, and typically moves a centre by 0.1 eV, or by 0.3 for an early metal's d and 0.7 for a metal's p."}, "notes": ["Our DFT code projects the states on free atoms' orbitals, made orthogonal by Löwdin's method, and our own script averages over energy, so counts and shares are approximate.", "A shell's centre is the mean energy of the middle 80% of its filled states, over all its element's atoms, and its marks are the means around their 10% and 90% points. Its count includes its share of the bonds, so a formally empty shell has one too.", "Energies are from the Fermi level, and states are counted down to −12 eV, or −17 for Te 5s and Te 5p. A shell may have gaps between its marks, so its centre is a mean and needn't be a level. Weight in a distant band can pull a mark far out, and the centre too.", "Densities of states are of both spins, and are converged to about 5%, except beside narrow peaks and in dips. Those at the Fermi level are averaged over about 0.1 eV, so beside a steep edge they take in its tail.", "The rest of the states lies in shells that aren't named, such as most elements' outer s, or in no orbital, as between the atoms. Most metals' empty p shells aren't projected on, so their neighbours' counts and shares take in part of that weight.", "These states are calculated without spin–orbit coupling, which would split Te 5p."], "values": {"filled_shells": {"Ni 3d": {"electrons_per_atom": 8.8, "centre_eV": -2.67, "lower_mark_eV": -4.1, "upper_mark_eV": -1.6}, "Pd 4d": {"electrons_per_atom": 9.1, "centre_eV": -4.12, "lower_mark_eV": -5.6, "upper_mark_eV": -2.4}, "Te 5s": {"electrons_per_atom": 1.9, "centre_eV": -11.69, "lower_mark_eV": -13.0, "upper_mark_eV": -7.6}, "Te 5p": {"electrons_per_atom": 4.2, "centre_eV": -3.4, "lower_mark_eV": -5.8, "upper_mark_eV": -0.9}}, "states_at_the_fermi_level_per_eV_per_atom": 0.51, "mean_states_per_eV_per_atom_in_ranges_from_the_fermi_level": {"−1.5 to 0 eV": 0.5, "−0.3 to 0 eV": 0.47, "0 to 0.3 eV": 0.61, "0 to 1.5 eV": 0.7}, "shares_at_the_fermi_level_percent": {"Te 5p": 69, "Ni 3d": 21, "Pd 4d": 3, "Te 5s": 2, "the rest": 5}, "states_at_the_fermi_level_per_eV_per_atom_of_its_element": {"Ni 3d": 0.43, "Pd 4d": 0.2, "Te 5s": 0.013, "Te 5p": 0.53}}, "structure": {"cell": {"a": 13.18, "b": 7.632, "c": 7.312, "beta": 127.26}, "sites": [["Ni", "2a", 0, 0, 0], ["Ni", "4e", 0.25, 0.25, 0], ["Pd", "2b", 0, 0.5, 0], ["Te", "4i", 0.2445, 0, 0.2305], ["Te", "4i", 0.2473, 0, 0.763], ["Te", "8j", 0.0064, 0.2407, 0.7629]], "relaxed_in": "r²SCAN+rVV10", "starting_structure": "a calculated one from the Alexandria database"}, "ground_state": {"method": "r²SCAN+rVV10", "program": "our DFT code", "energy_above_hull_meV_per_atom": 40, "magnetic_order": "none"}, "notes_on_the_results": {"notes": ["Within 1.5 eV of the Fermi level the density of states, per eV and atom and averaged over about 0.1 eV, is highest (0.90) at the lower end of that range. Within 1.5 eV of the Fermi level it is lowest (0.39) at −0.45 eV.", "The remaining notes are on the crystal's structure and ground state.", "The crystal's structure is within 0.1 Å of space group R-3m."]}, "run_times": {"this_property": ["Our DFT code, r²SCAN+rVV10 single point with density of states (12 atoms, 6×6×6 k-mesh, 11×11×11 k-mesh for the density of states): 2.5 min on 16 vCPUs (Intel Xeon)."]}}